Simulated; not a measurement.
{"formula": "CuAuZn2", "space_group": "Fm-3m", "property": "phonon spectrum", "method": {"name": "harmonic phonons by finite displacements in r²SCAN", "program": "Our DFT code for the forces and phonopy 4.13 for the interpolation, with our own scripts for the force constants and sums", "known_error": "In our tests of r²SCAN, 11 of 136 crystals with a measured structure had an imaginary mode, and in 7 crystals whose lowest mode was at 20i to 73i cm⁻¹, VASP's lay within 9 cm⁻¹ of it."}, "notes": ["The force constants are from frozen waves at 6 distinct wavevectors, on a superlattice that is at least 12 Å across. The softest waves were calculated again with more k-points.", "The electrons are smeared by 0.15 eV, which weakens any anomaly that comes from the Fermi surface.", "The zone's boundary is listed only where a wave doubles the cell.", "In a metal an imaginary mode can depend on the functional: in our test on a compound without moments, one of about 70i cm⁻¹ in r²SCAN was a real 75 in PBEsol.", "The k-points can move a metal's low modes far: in our tests a denser mesh raised one by half in one metal, and made a large imaginary one real in another.", "The dispersion's lines are in the reciprocal axes of the conventional cell, and run from Γ up to the wave that doubles the primitive cell. A point with * is interpolated, which is least sure for the lowest branches, and can make a real mode imaginary. A mode with * that lies below the lowest calculated one may be the interpolation's own error.", "A negative frequency is an imaginary one.", "The values leave out spin–orbit coupling.", "The remaining notes are on the crystal's structure and ground state.", "A real form can lie above another if it is made at high pressure or temperature. DFT can also misrank two forms, as r²SCAN puts rutile above anatase, and hcp Co above bcc."], "caution": "Some of these results are doubtful; see the notes after them.", "structure": {"cell": {"a": 6.094}, "sites": [["Cu", "4a", 0, 0, 0], ["Au", "4b", 0.5, 0.5, 0.5], ["Zn", "8c", 0.25, 0.25, 0.25]], "relaxed_in": "r²SCAN", "starting_structure": "a measured one from the Crystallography Open Database"}, "values": {"has_imaginary_modes": true, "most_imaginary_frequency_cm-1": -22, "most_imaginary_at": "X", "highest_frequency_cm-1": 196, "optical_frequencies_at_gamma_cm-1": [103, 103, 103, 154, 154, 154, 166, 166, 166], "frequencies_at_zone_boundary_cm-1": {"X": [-22, -22, 97, 97, 101, 124, 139, 139, 143, 171, 196, 196], "L": [30, 30, 71, 71, 78, 102, 166, 166, 168, 171, 172, 172]}, "dispersion_cm-1": {"(ζ, 0, 0)": {"ζ = 0": [0, 0, 0, 103, 103, 103, 154, 154, 154, 166, 166, 166], "ζ = 1/4*": [30, 30, 46, 90, 90, 100, 151, 162, 162, 167, 167, 169], "ζ = 1/2": [36, 36, 80, 80, 80, 100, 145, 156, 156, 173, 181, 181], "ζ = 3/4*": [-5, -5, 91, 91, 95, 115, 143, 145, 145, 173, 192, 192], "ζ = 1": [-22, -22, 97, 97, 101, 124, 139, 139, 143, 171, 196, 196]}, "(ζ, ζ, 0)": {"ζ = 0": [0, 0, 0, 103, 103, 103, 154, 154, 154, 166, 166, 166], "ζ = 1/4*": [16, 39, 62, 83, 89, 97, 151, 160, 160, 170, 171, 172], "ζ = 1/2": [-17, 50, 55, 92, 93, 106, 147, 148, 161, 177, 183, 185], "ζ = 3/4*": [-25, 46, 81, 88, 95, 107, 142, 142, 164, 181, 186, 192], "ζ = 1": [-22, -22, 97, 97, 101, 124, 139, 139, 143, 171, 196, 196]}, "(ζ, ζ, ζ)": {"ζ = 0": [0, 0, 0, 103, 103, 103, 154, 154, 154, 166, 166, 166], "ζ = 1/8*": [19, 19, 47, 92, 97, 97, 156, 156, 161, 165, 167, 167], "ζ = 1/4*": [30, 30, 63, 84, 84, 99, 154, 161, 161, 169, 169, 175], "ζ = 3/8*": [32, 32, 69, 74, 74, 109, 156, 165, 165, 171, 171, 177], "ζ = 1/2": [30, 30, 71, 71, 78, 102, 166, 166, 168, 171, 172, 172]}}, "density_of_states": {"bin_width_cm-1": 10, "percent_of_modes": [1, 3, 3, 4, 3, 2, 4, 4, 7, 9, 6, 1, 0, 1, 10, 9, 5, 11, 11, 2], "percent_imaginary": 2.8}, "mean_frequency_cm-1": null, "zero_point_energy_meV_per_atom": null, "vibrational_entropy_J_per_K_mol_atoms": null, "isochoric_heat_capacity_J_per_K_mol_atoms": null}, "ground_state": {"method": "r²SCAN", "program": "our DFT code", "energy_above_hull_meV_per_atom": 15, "magnetic_order": "none"}, "notes_on_the_results": {"notes": ["There are imaginary modes at 2 of the 6 wavevectors that were calculated. The lowest calculated mode is 22i cm⁻¹ at X. It has 56% of its kinetic energy on Au, 31% on Zn and 13% on Cu, and moves the atoms mostly across the wavevector. Au moves furthest. So the crystal, as calculated, would probably distort at 0 K, unless zero-point motion prevents it. Heat can make such a structure stable, which harmonic phonons can't show.", "The sums over the modes don't count as values, since they need every mode to be real. With every imaginary mode, which is 2.8% of all, taken as a real one of the same size, the sums over the zone give a mean frequency of 117 cm⁻¹, a zero-point energy of 21.8 meV per atom, and at 298 K an entropy of 44.3 and a heat capacity of 24.2 J/(K·mol of atoms). The lowest gap in the spectrum runs from 124 to 139 cm⁻¹.", "The remaining notes are on the crystal's structure and ground state.", "The crystal lies 15 meV per atom above another structure of this formula, one from Alexandria in space group I-4m2."]}, "run_times": {"this_property": ["Our DFT code, r²SCAN single point, 2 runs (4 atoms): 11 s (3,456 k-points) and 20 s (20×20×20 k-mesh) on 4 vCPUs (Intel Xeon).", "Our DFT code, r²SCAN single point, 15 runs: from 23 s (8 atoms, 1,728 k-points) to 5.7 min (16 atoms, 2,000 k-points) on 16 vCPUs, summing to 37 min.", "phonopy, phonon spectrum and thermal properties from given force constants (4 atoms): 2 s on 4 vCPUs (AMD EPYC).", "phonopy, phonon density of states from given force constants (4 atoms): 2 s on 4 vCPUs (AMD EPYC).", "phonopy, phonon dispersion from given force constants (4 atoms): 2 s on 4 vCPUs (AMD EPYC).", "Together these used 10 vCPU-hours."]}}